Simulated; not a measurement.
{"reaction": "[Pt(CH₃N₅)(OH)(H₂O)₂]⁺ ⇌ [Pt(CH₂N₅)(OH)(H₂O)₂] + H⁺", "what": "Loss of a proton from Pt(II) with 1 × 5-aminotetrazolate, at a net charge of +1", "ligand": {"name": "5-aminotetrazolate", "as_a_neutral_molecule": "CH₃N₅", "SMILES_without_its_movable_protons,_and_with_its_donors_numbered": "Nc1[n-:1][n:2][n:3][n:4]1"}, "about": "An equilibrium in water at 25 °C and infinite dilution, of the sort that decides what wet etches, cleans and polishes dissolve and keep in solution. A complex here has one central atom, and is given in its lowest form found, with whatever number of bound waters that has. Ions and ligands are crossed to fill series, so many of these species would really precipitate, polymerise or react further, or form too slowly to be seen, and none of that is considered.", "series": ["Loss of a proton from M(II) with 1 × 5-aminotetrazolate, at a net charge of +1", "Loss of a proton from Pt(II) with 1 × L, at a net charge of +1", "Loss of a proton from Pt(II) with n × 5-aminotetrazolate, at a net charge of +2 − n", "Loss of a proton from Pt(II) with 1 × 5-aminotetrazolate, at a net charge of q"], "method": {"solvent": "There are two models of the water, both inside a continuum. The fuller one gives each solute 12 explicit outer waters, beyond any that are bound to its centre. The other has no outer waters. The continuum has no hydrogen bonds, and hydrates small or highly charged ions too weakly, so without outer waters a reaction that neutralises charge is often too favourable by many powers of ten.", "structures": "The learned potential OrbMol-v2, with a cheap continuum and corrections from DFT, searched the number of bound waters, the donors, the protons' places, the shape and the conformation. The lowest forms were then relaxed in B3LYP-D4 by PySCF, in C-PCM water with SMD's radii, with def2-SVP on H to F, def2-TZVP on heavier atoms (less the main groups' f functions), and diffuse functions on N, chalcogens and halogens. They were ranked by their free energy in ωB97M-V, the main method, less 8 kJ/mol for each bound water, which is our estimate of its gain from outer waters. The lowest was given outer waters, as were any close second and any likely form with one or two more bound waters, which may last only among outer ones. The lowest of those was then taken, by that method and the potential's vibrations, or by DFT's own where those were in doubt. It's used in every method. The model with no outer waters uses the form from which that cluster was begun, which needn't be its own lowest. Except under its clusters, a species is described below as it is with no outer waters.", "outer_waters": "The learned potential searched about 250 arrangements of the outer waters on that form, and B3LYP-D4 relaxed the whole of the likeliest cluster in which the solute keeps its protons and ligands. Its vibrations are from one-sided differences of DFT's forces, less the potential's estimate of their anharmonic error. A solute X has the chemical potential of X(H₂O)₁₂, less that of (H₂O)₁₂ at a twelfth of the liquid's concentration. One minimum so stands for the liquid's many arrangements. Bound waters may come off as it relaxes, which leaves more than 12 outer ones, and those further ones are subtracted at water's own chemical potential. The solute's conformation isn't searched again among the waters, so it may keep an inner hydrogen bond that they would really open. A free ligand, or an ion with only water's ligands, usually has the mean of two or three independent searches. Any CCSD(T) value with outer waters is ωB97M-V's, plus what CCSD(T) changes in the reaction without them, in which each proton is for this counted as H₃O⁺ less H₂O. There is none if a species has another form among the waters.", "free_energies": "All methods share the terms for nuclear motion: a rigid rotor with B3LYP-D4's unscaled harmonic vibrations, from differences of its forces, with Grimme's free-rotor entropy for modes under about 100 cm⁻¹. Small imaginary wavenumbers, which waters' nearly free turns often give, count as real. The terms include the spin's multiplicity and the symmetry number, which for a complex and its clusters is that of its donors on the nearest ideal polyhedron, halved if it's chiral and its ligand isn't. A linear complex has the whole molecule's, if that is larger. Other forms, conformers and orbital degeneracy aren't counted. Solutes are at 1 mol/L, and water is the pure liquid.", "energies": "Final energies are single points by PySCF, in the def2-TZVPD basis with density fitting, in SMD's continuum of water at 25 °C, with SMD18's radii for Br and I and at least 2 Å for each metal. Elements past Kr have def2's scalar-relativistic core potentials, and there is no other relativity, no spin–orbit coupling and no counterpoise correction. The second continuum is C-PCM, with 1.2 times the van der Waals radii (1.32 Å for H, and at least 2.4 Å for metals) and no surface tensions. The values in a vacuum are on the same structures. There most ions with two or more negative charges don't bind their last electrons, which only the basis holds in. CCSD(T) is a composite estimate of its basis limit in a vacuum, with ωB97M-V's solvation energy added: Hartree–Fock in quadruple zeta, MP2's correlation extrapolated from triple and quadruple zeta (both by PySCF), and Psi4's DLPNO-CCSD(T) less its local MP2 in triple zeta, with its normal cut-offs, but for a tight one on pairs and looser ones on triples. The bases are jun-cc-pV(n+d)Z for H, B to F and Al to Cl, cc-pwCVnZ for the d block, and aug-cc-pwCVnZ less its highest diffuse shell for the heavier p block, with core potentials from Cu on. The d block's outer cores and the heavier p block's d shells are correlated, and other cores are frozen. On 14 small reactions of ours, the local approximation was 0.014 eV (0.6% of their mean size) from canonical CCSD(T) on average, and at most 0.04 eV (3%), and bound every complex a little too weakly.", "water": "With outer waters, a water molecule's chemical potential is the step from (H₂O)₁₂ to (H₂O)₁₃, by the means of about 16 searches of each. Without them, it's that of one molecule in the continuum, at 55.34 mol/L.", "protons": "With outer waters, the proton's chemical potential is calculated, as the step from (H₂O)₁₂ to H⁺(H₂O)₁₂. Without them it isn't calculated: its hydration free energy is −1112.5 kJ/mol, which Tissandier and colleagues derived from measurements (as given by Kelly, Cramer and Truhlar, J. Phys. Chem. B 111, 408).", "properties": "Charges, spins and Wiberg's bond orders are of ωB97M-V's orbitals in SMD, in intrinsic atomic orbitals that are built on the free atoms' Hartree–Fock orbitals. The frontier levels are that calculation's too, where the lowest empty one is often a diffuse state, and the dipole is about the centre of mass.", "tests": "Of 464 species that were searched again with twice the starts, 13 came out over 14 kJ/mol lower with outer waters, which is 2.5 powers of ten in a constant, and 13 as much higher. The largest fall was 25 kJ/mol. Of 925 searches of outer waters on ions that had several, 1 ended over 25 kJ/mol above their middle one, or the lower of two. Such a stray is left out, but wouldn't be noticed in a complex with a ligand, which nearly always has only one. In 189 reactions with no outer waters, ωB97M-V/def2-QZVPPD was 2.9 kJ/mol from the main method on average (4.2% of their free energies' mean size). In 189 reactions with no outer waters, ωB97M-V by Psi4 was 0.9 kJ/mol from the main method on average (1.3% of their free energies' mean size).", "runs": "The runs below include those on rival forms, whose warnings needn't apply to the forms that are used."}, "results": [{"model": "with 12 outer waters", "equation": "[Pt(CH₃N₅)(OH)(H₂O)₂]⁺ ⇌ [Pt(CH₂N₅)(OH)(H₂O)₂] + H⁺", "known_error": "Against 183 pKa values of complexes and oxoacids that were measured, or follow from measured constants, ωB97M-V's values with 12 outer waters were 1.6 powers of ten off on average (26% of their mean size), with a mean error of −0.3. The other methods' average misses were: PBE0-D3(BJ) 2.2, r²SCAN-D4 2.6, CCSD(T) 2.1 (on 81). Between like-charged cases that differ only in the ion or the ligand, the 1548 changes were off by 55% of their measured mean size, and 90% of the 1221 of a power of ten or more had the right sign. Within one oxidation state, the 563 changes were off by 80% of their measured mean size, and 85% of the 362 of a power of ten or more had the right sign. The check of ωB97M-V, whose marks were 2 powers of ten, 50% and 85%, was missed. For the 50 with this case's charges, the mean error was −0.1, with a standard deviation of 2.5. Too few have this ion or this ligand to give an error for those.", "scatter": "Independent searches of one solute's outer waters scatter by about 6 kJ/mol, which here is a standard deviation of about 1.4 in the value.", "pKa": {"ωB97M-V": 3.5, "PBE0-D3(BJ)": 2.8, "r²SCAN-D4": 2.1, "CCSD(T)": 2.7}, "agreement": "The 4 methods agree in sign, and span 1.4, or 40% of ωB97M-V's value. They share the structures and the model of the water, whose errors aren't in that spread."}, {"model": "with no outer waters", "equation": "[Pt(CH₃N₅)(OH)(H₂O)₂]⁺ ⇌ [Pt(CH₂N₅)(OH)(H₂O)₂] + H⁺", "known_error": "Against 184 pKa values of complexes and oxoacids that were measured, or follow from measured constants, ωB97M-V's values with no outer waters were 3.7 powers of ten off on average (61% of their mean size), with a mean error of −1.6. The other methods' average misses were: PBE0-D3(BJ) 3.7, r²SCAN-D4 3.6, LC-ωPBE-D3(BJ) 3.8, CCSD(T) 4.3 (on 98). Between like-charged cases that differ only in the ion or the ligand, the 1583 changes were off by 91% of their measured mean size, and 87% of the 1256 of a power of ten or more had the right sign. Within one oxidation state, the 564 changes were off by 118% of their measured mean size, and 85% of the 363 of a power of ten or more had the right sign. The check of ωB97M-V, whose marks were 2 powers of ten, 50% and 85%, was missed. For the 50 with this case's charges, the mean error was −2.6, with a standard deviation of 3.1. Too few have this ion or this ligand to give an error for those.", "pKa": {"ωB97M-V": 1.8, "PBE0-D3(BJ)": 4.7, "r²SCAN-D4": 3.5, "LC-ωPBE-D3(BJ)": 5.6, "CCSD(T)": 2.6}, "agreement": "The 5 methods agree in sign, and span 3.8, or 211% of ωB97M-V's value. They share the structures and the model of the water, whose errors aren't in that spread.", "in_another_continuum": {"ωB97M-V in C-PCM": 1.1}}], "free_energy's_parts_kJ_per_mol": {"ωB97M-V energy in a vacuum": 1022.9, "ωB97M-V SMD solvation": 150.3, "the protons' cited hydration": -1112.5, "B3LYP-D4 nuclear motion, with spin and symmetry": -50.4, "total with no outer waters": 10.3, "ωB97M-V change to the model with outer waters": 10.0, "total with 12 outer waters": 20.2}, "species": [{"species": "[Pt(CH₃N₅)(OH)(H₂O)₂]⁺", "spin": "singlet", "spins_tried": ["singlet"], "coordination_number": 4, "shape": "square planar", "opposite_each_other": ["H₂O and OH", "H₂O and ring N (like atom 1) of CH₃N₅"], "bonds_to_the_centre": [{"donor": "ring N (like atom 1) of CH₃N₅", "B3LYP-D4_lengths_Å": [1.994], "ωB97M-V_bond_orders": [0.49]}, {"donor": "OH", "B3LYP-D4_lengths_Å": [1.993], "ωB97M-V_bond_orders": [0.55]}, {"donor": "H₂O", "B3LYP-D4_lengths_Å": [2.081, 2.104], "ωB97M-V_bond_orders": [0.3, 0.29]}], "ωB97M-V_charges_e": {"Pt": 0.86, "CH₃N₅": 0.28, "H₂O, on average": 0.19, "OH": -0.52}, "the_ligands'_movable_protons_are_on": {"ring N (like atom 1)": 1}, "most_positive_proton": {"on": "O", "ωB97M-V_charge_e": 0.451, "B3LYP-D4_bond_length_Å": 0.975}, "ωB97M-V_levels_eV": {"highest filled": -9.314, "lowest empty": 0.584}, "ωB97M-V_dipole_D": 1.78, "ωB97M-V_SMD_solvation_energy_kJ_per_mol": -295.0, "CCSD_T1_diagnostic": 0.0159, "B3LYP-D4_zero_point_energy_kJ_per_mol": 343.1, "symmetry_number": 1, "searched": {"relaxations by the learned potential": 440, "constitutions ranked by DFT": 43, "forms that DFT began to relax": 9}, "B3LYP-D4_harmonic_wavenumbers_cm⁻¹": "44 87 99 138 160 172 204 217 236 268 274 281 317 332 425 439 469 561 577 618 664 678 730 742 771 778 821 944 1042 1074 1085 1160 1203 1359 1466 1502 1526 1592 1595 1715 3222 3575 3604 3635 3689 3751 3758 3761", "B3LYP-D4_atoms_Å": "Pt 0.000 0.000 0.000; N 0.938 -3.345 0.086; C -0.186 -2.974 0.676; N -0.684 -1.721 0.742; N -1.855 -1.774 1.421; N -2.107 -2.969 1.774; N -1.089 -3.738 1.329; H 1.502 -2.581 -0.327; H 1.241 -4.313 0.103; O 0.698 1.818 -0.733; O -1.814 0.899 0.574; O 1.702 -0.813 -0.642; H 0.113 2.198 -1.415; H -1.682 1.678 1.144; H 2.389 -0.548 -0.008; H -1.072 -4.745 1.498; H 1.564 1.699 -1.167; H -2.331 0.259 1.107", "its_clusters_with_outer_waters": [{"hydrogen_bonds_given_to_the_outer_waters": 6, "hydrogen_bonds_taken_from_them": 4, "ωB97M-V_charge_on_them_e": 0.31, "B3LYP-D4_bonds_to_the_centre_Å": {"ring N (like atom 1) of CH₃N₅": [2.011], "OH": [2.009], "H₂O": [2.052, 2.084]}, "ωB97M-V_chemical_potential_less_that_with_no_outer_waters_kJ_per_mol": -21.2}], "the_first_cluster's_B3LYP-D4_atoms_Å": "Pt 0.000 0.000 0.000; N -0.736 -2.961 -1.412; C -0.878 -2.876 -0.079; N -0.605 -1.795 0.675; N -0.933 -2.104 1.949; N -1.401 -3.291 2.008; N -1.378 -3.796 0.763; H 0.024 -2.372 -1.778; H -0.940 -3.860 -1.860; O 0.582 1.817 -0.757; O -1.300 0.998 1.287; O 1.237 -0.947 -1.267; H 0.504 1.814 -1.762; H -1.152 1.998 1.286; H 1.297 -0.397 -2.064; H -1.713 -4.780 0.539; H 1.538 1.991 -0.521; H -1.169 0.723 2.244; O 1.790 3.261 2.273; H 2.299 2.823 1.552; H 1.823 2.640 3.016; O 3.075 2.103 0.102; H 3.721 2.625 -0.396; H 3.383 1.155 0.063; O -2.168 -6.246 -0.023; H -2.238 -6.019 -0.987; H -3.064 -6.495 0.251; O -0.795 3.564 1.448; H -1.293 3.979 2.169; H 0.143 3.510 1.773; O -4.340 -3.621 -2.785; H -5.027 -3.835 -2.135; H -3.993 -2.738 -2.512; O 0.232 1.777 -3.354; H -0.687 1.414 -3.471; H 0.816 1.154 -3.812; O -0.865 0.066 3.728; H -0.876 -0.836 3.333; H -1.637 0.101 4.313; O 3.578 -0.535 -0.031; H 2.741 -0.762 -0.531; H 4.307 -0.818 -0.602; O -2.179 -5.281 -2.552; H -2.989 -4.723 -2.684; H -2.124 -5.857 -3.330; O -3.067 -1.255 -2.093; H -2.240 -1.760 -1.957; H -3.296 -0.908 -1.193; O -2.332 0.941 -3.565; H -2.642 0.786 -4.469; H -2.599 0.134 -3.056; O -3.689 -0.236 0.377; H -3.838 -0.946 1.020; H -2.905 0.246 0.717"}, {"species": "[Pt(CH₂N₅)(OH)(H₂O)₂]", "spin": "singlet", "spins_tried": ["singlet"], "coordination_number": 4, "shape": "square planar", "opposite_each_other": ["H₂O and OH", "H₂O and ring N (like atom 1) of CH₂N₅"], "bonds_to_the_centre": [{"donor": "ring N (like atom 1) of CH₂N₅", "B3LYP-D4_lengths_Å": [1.989], "ωB97M-V_bond_orders": [0.52]}, {"donor": "OH", "B3LYP-D4_lengths_Å": [1.993], "ωB97M-V_bond_orders": [0.54]}, {"donor": "H₂O", "B3LYP-D4_lengths_Å": [2.094, 2.107], "ωB97M-V_bond_orders": [0.28, 0.29]}], "ωB97M-V_charges_e": {"Pt": 0.84, "CH₂N₅": -0.63, "H₂O, on average": 0.17, "OH": -0.55}, "most_positive_proton": {"on": "O", "ωB97M-V_charge_e": 0.448, "B3LYP-D4_bond_length_Å": 0.974}, "ωB97M-V_levels_eV": {"highest filled": -8.64, "lowest empty": 0.63}, "ωB97M-V_dipole_D": 14.58, "ωB97M-V_SMD_solvation_energy_kJ_per_mol": -144.7, "CCSD_T1_diagnostic": 0.0162, "B3LYP-D4_zero_point_energy_kJ_per_mol": 310.1, "symmetry_number": 1, "searched": {"relaxations by the learned potential": 220, "constitutions ranked by DFT": 20, "forms that DFT began to relax": 9}, "other_forms": [{"form": "[Pt(CH₃N₅)(OH)₂(H₂O)]", "spin": "singlet", "shape": "square planar", "donors": {"ring N (like atom 1) of CH₃N₅": 1, "OH": 2, "H₂O": 1}, "the_ligands'_movable_protons_are_on": {"ring N (like atom 1)": 1}, "free_energy_above_it_with_no_outer_waters_kJ_per_mol": {"ωB97M-V": 9.7, "PBE0-D3(BJ)": 5.0, "r²SCAN-D4": 1.4, "LC-ωPBE-D3(BJ)": 3.5}}], "B3LYP-D4_harmonic_wavenumbers_cm⁻¹": "38 93 126 140 178 183 205 214 224 272 286 314 359 378 422 422 472 560 618 626 677 724 742 756 771 910 931 1048 1106 1130 1185 1203 1361 1478 1533 1581 1582 1631 3368 3400 3635 3686 3751 3762 3764", "B3LYP-D4_atoms_Å": "Pt 0.000 0.000 0.000; N 0.702 2.865 1.928; C -0.347 2.874 1.067; N -0.737 1.820 0.320; N -1.846 2.216 -0.352; N -2.102 3.439 -0.027; N -1.194 3.893 0.857; H 1.088 3.768 2.184; H 1.354 2.084 1.802; O 0.760 -1.907 -0.416; O -1.616 -0.263 -1.326; O 1.591 0.255 1.172; H 1.623 -2.014 0.027; H 0.197 -2.622 -0.069; H -2.226 -0.964 -1.035; H -2.119 0.589 -1.259; H 1.382 -0.180 2.014", "forms_compared_with_outer_waters": {"about": "Each is from its own search, and as DFT left it. Their free energies are by ωB97M-V and the learned potential's vibrations, and are unsure by about 10 kJ/mol. ", "forms": [{"form": "[Pt(CH₂N₅)(OH)(H₂O)₂]", "spin": "singlet", "shape": "square planar", "donors": {"ring N (like atom 1) of CH₂N₅": 1, "H₂O": 2, "OH": 1}, "free_energy_kJ_per_mol": 0}, {"form": "[Pt(CH₃N₅)(OH)₂(H₂O)]", "spin": "singlet", "shape": "square planar", "donors": {"ring N (like atom 1) of CH₃N₅": 1, "OH": 2, "H₂O": 1}, "the_ligands'_movable_protons_are_on": {"ring N (like atom 1)": 1}, "free_energy_kJ_per_mol": 8}]}, "its_clusters_with_outer_waters": [{"hydrogen_bonds_given_to_the_outer_waters": 5, "hydrogen_bonds_taken_from_them": 5, "ωB97M-V_charge_on_them_e": 0.05, "B3LYP-D4_bonds_to_the_centre_Å": {"ring N (like atom 1) of CH₂N₅": [2.011], "OH": [2.015], "H₂O": [2.073, 2.087]}, "ωB97M-V_chemical_potential_less_that_with_no_outer_waters_kJ_per_mol": -18.3}], "the_first_cluster's_B3LYP-D4_atoms_Å": "Pt 0.000 0.000 0.000; N 0.242 2.281 2.592; C -0.099 2.754 1.346; N -0.257 1.979 0.251; N -0.625 2.815 -0.738; N -0.700 4.012 -0.256; N -0.378 4.024 1.045; H 0.575 3.014 3.217; H 0.895 1.489 2.514; O 0.292 -2.031 -0.296; O -1.476 -0.231 -1.457; O 1.409 -0.026 1.440; H 1.217 -2.271 -0.022; H -0.351 -2.527 0.305; H -2.267 -0.652 -1.003; H -1.795 0.570 -1.976; H 0.988 -0.560 2.144; O -0.312 -1.539 3.303; H -0.894 -0.769 3.515; H -0.096 -1.945 4.156; O -3.952 3.200 0.596; H -3.968 3.361 -0.382; H -3.218 3.740 0.925; O -2.050 1.894 -2.884; H -1.560 1.699 -3.721; H -1.416 2.361 -2.282; O -3.353 -1.339 0.019; H -3.597 -0.585 0.635; H -4.185 -1.672 -0.348; O -0.220 -1.338 -3.725; H -0.681 -1.101 -2.891; H -0.706 -2.100 -4.073; O -1.857 0.706 3.589; H -2.148 0.981 4.472; H -1.163 1.363 3.317; O -3.866 0.666 1.672; H -3.158 0.703 2.356; H -3.867 1.557 1.247; O 2.866 -2.057 0.504; H 2.491 -1.236 0.935; H 3.122 -2.638 1.236; O -1.521 -3.028 1.309; H -1.194 -2.538 2.100; H -2.254 -2.481 0.944; O -0.594 1.052 -5.048; H -1.098 0.924 -5.866; H -0.456 0.144 -4.681; O -2.188 5.840 -1.744; H -1.567 5.264 -1.224; H -1.694 6.096 -2.537; O -3.994 3.743 -2.101; H -3.418 4.542 -2.067; H -3.415 3.058 -2.504"}], "run_times": ["a search by a learned potential (OrbMol-v2, with a cheap continuum), with single points and forces by B3LYP-D4 in C-PCM water in PySCF, 3 runs (20 to 21 atoms): 314 to 386 s each on 16 vCPUs (AMD EPYC, Intel Xeon).", "relaxation of the likeliest forms by B3LYP-D4 in C-PCM water, in PySCF, 2 runs (17 to 18 atoms): 492 to 498 s each on 8 vCPUs (AMD EPYC).", "a search by a learned potential (OrbMol-v2, with a cheap continuum), with single points by B3LYP-D4 in C-PCM water in PySCF (3 atoms): 18 s on 8 vCPUs (AMD EPYC).", "relaxation of the likeliest forms by B3LYP-D4 in C-PCM water, in PySCF (3 atoms): 17 s on 4 vCPUs (AMD EPYC).", "vibrations by B3LYP-D4 in C-PCM water, in PySCF (3 atoms): 5 s on 4 vCPUs (AMD EPYC).", "def2-TZVPD single points in PySCF, in four functionals in SMD water, and in ωB97M-V also in C-PCM and a vacuum, 9 runs (3 to 18 atoms): 11 to 1,101 s each on 4 vCPUs (AMD EPYC, Intel Xeon).", "vibrations by B3LYP-D4 in C-PCM water, in PySCF, 3 runs (17 to 18 atoms): 280 to 352 s each on 16 vCPUs (AMD EPYC).", "a search of outer waters by a learned potential (OrbMol-v2, with a cheap continuum), 3 runs (53 to 54 atoms): 1,051 to 1,235 s each on 32 vCPUs (AMD EPYC, Intel Xeon).", "relaxation with outer waters by B3LYP-D4 in C-PCM water, in PySCF, 3 runs (53 to 54 atoms): 693 to 905 s each on 16 vCPUs (AMD EPYC, Intel Xeon).", "vibrations with outer waters by B3LYP-D4 in C-PCM water, in PySCF, 4 runs (53 to 54 atoms): 2,156 to 2,920 s each on 32 vCPUs (AMD EPYC).", "def2-TZVPD single points in PySCF, in three functionals in SMD water, 3 runs (53 to 54 atoms): 720 to 876 s each on 32 vCPUs (AMD EPYC)."]}